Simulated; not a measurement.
{"formula": "Ba3Al4O9", "space_group": "P-1", "property": "refractive index and optical absorption", "method": {"name": "r²SCAN by independent particles, moved to HSE06's gap, without excitons, local fields, phonons or spin–orbit coupling", "program": "dft", "known_error": "In our tests on 54 crystals with direct gaps over 1.2 eV, it missed the refractive index measured below the gap by 3% on average, while Abbe numbers were about a quarter too high, and absorption near the edge was often only half the measured."}, "notes": ["The remaining notes are on the crystal's structure and ground state.", "The gap in r²SCAN is typically 20 to 30% too narrow, by our tests."], "structure": {"cell": {"a": 6.934, "b": 8.154, "c": 9.764, "alpha": 85.05, "beta": 73.61, "gamma": 73.7}, "sites": [["Ba", "2i", 0.0485, 0.0545, 0.1945], ["Ba", "2i", 0.1764, 0.5607, 0.1523], ["Ba", "2i", 0.3032, 0.2176, 0.4627], ["Al", "2i", 0.2607, 0.7221, 0.433], ["Al", "2i", 0.3338, 0.5581, 0.7323], ["Al", "2i", 0.414, 0.1848, 0.8057], ["Al", "2i", 0.4339, 0.8225, 0.9112], ["O", "2i", 0.0386, 0.7902, 0.371], ["O", "2i", 0.2044, 0.6995, 0.6196], ["O", "2i", 0.2317, 0.382, 0.7913], ["O", "2i", 0.2809, 0.0292, 0.8796], ["O", "2i", 0.2953, 0.6813, 0.8825], ["O", "2i", 0.3101, 0.2308, 0.1939], ["O", "2i", 0.3985, 0.5183, 0.3546], ["O", "2i", 0.4162, 0.7982, 0.0947], ["O", "2i", 0.4236, 0.8656, 0.3731]], "relaxed_in": "r²SCAN", "starting_structure": "a guess, made by putting other elements into another crystal's structure, and relaxing or resizing it with learned potentials"}, "values": {"refractive_index_at_long_wavelengths": 1.7, "electronic_permittivity": 2.87, "refractive_index_at_589_nm": 1.72, "refractive_index_at_589_nm_by_polarisation": {"at 27° from c": 1.71, "at 39° from b": 1.71, "at 49° from a": 1.72}, "birefringence_at_long_wavelengths": 0.017, "birefringence_at_589_nm": 0.018, "abbe_number": 52, "onset_of_direct_absorption_at_1_per_μm_eV": 5.99, "onset_above_band_gap_eV": 0.57, "onset_of_direct_absorption_at_10_per_μm_eV": 6.81, "direct_absorption_at_589_nm_per_μm": 0, "efficiency_of_an_ideal_solar_cell_0.5_μm_thick_by_direct_absorption_percent": 0.0}, "ground_state": {"method": "r²SCAN", "program": "dft", "energy_above_hull_meV_per_atom": 0, "magnetic_order": "none"}, "notes_on_the_results": {"notes": ["Every transition is moved up by 1.02 eV, which makes the least direct gap 5.53 eV, as in HSE06. The band gap in HSE06 is 5.42 eV, and without phonons nothing is absorbed between the two.", "The transition across r²SCAN's least direct gap, at Γ, is weak: its Kane energy 2|p|²/m is 0.02 eV, as a mean over polarisations. That is summed over the 2 transitions within about 0.03 eV of the lowest. The first transition at that point whose mean Kane energy is 1 eV or more lies 0.91 eV higher.", "Direct absorption that is under 1 per μm, but can still matter in a thick piece, begins at the least direct gap of 5.53 eV.", "Some polarisation reaches 1 per μm at 5.85 eV, and at 6.20 eV all of them do, a spread of 0.35 eV. The first polarisation lies at 24° from b and the last at 24° from a, 71° apart.", "Up to 13 eV, the mean ε₂, smoothed, has a peak of 3.3 at 9.3 eV.", "The onsets share the error of HSE06's gap. In our tests on crystals other than halides to which it gave 4 to 6 eV, HSE06 missed 14 measured band gaps by 0.4 eV on average, nearly always too narrow, and 28 edges of absorption by as much, either way."]}, "run_times": {"this_property": ["HSE06 single point with band energies (32 atoms, 12 k-points, bands at 1 k-point): 20 s on 16 vCPUs (AMD EPYC).", "r²SCAN single point with independent-particle optics, 2 runs (32 atoms, 36 k-points): 19 s (1 k-point for the optics, 94 empty bands) and 6.5 min (134 empty bands) on 16 vCPUs (AMD EPYC).", "Together these used 1.9 vCPU-hours."]}}